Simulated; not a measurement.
{"formula": "Fr3BiF6", "space_group": "P2_1/c", "property": "electric field gradients and quadrupole couplings", "method": {"name": "r²SCAN", "program": "dft", "known_error": "In our tests on 74 crystals, 83 quadrupole couplings of various elements lay typically 10% from the measured ones, and within 25% four times in five, though small ones can be far off."}, "notes": ["The gradients are for atoms at rest. Vzz is the tensor's principal value of largest size. A coupling is the size of eQVzz/h, for the isotope's tabulated quadrupole moment Q (Stone, IAEA, INDC(NDS)-0833, 2021, and for Bi arXiv:2503.19488). A site's number counts its element's sites in the structure's order. The gradients are calculated with harder PAW data than usual, which can change the gradients at elements other than Bi by about a tenth.", "Spin–orbit coupling is left out, which can move the gradients at and beside Bi. In our tests it moved some heavy elements' by next to nothing, and Bi's in Bi₂Se₃ by over half.", "The remaining notes are on the crystal's structure and ground state.", "Rough estimates, from structures that learned potentials relaxed, put some other structures of this formula higher, and DFT didn't calculate them.", "Nearly all the compounds of Fr from which the hull is built are copies of like elements' compounds, so a missing competing phase is likelier than usual.", "Without spin–orbit coupling, the gap in r²SCAN of a compound of Pb, Bi or Po can be far wider than the real one, as it is in PbTe and Bi₂Te₃.", "With spin–orbit coupling a gap in r²SCAN is usually too narrow, so it needn't be nearer the real one than the gap without."], "caution": "Some of these results are doubtful; see the notes after them.", "structure": {"cell": {"a": 7.11, "b": 7.309, "c": 12.344, "beta": 125.46}, "sites": [["Fr", "2a", 0, 0, 0], ["Fr", "4e", 0.2354, 0.0404, 0.7491], ["Bi", "2d", 0.5, 0, 0.5], ["F", "4e", 0.2029, 0.1796, 0.4562], ["F", "4e", 0.2631, 0.7522, 0.4354], ["F", "4e", 0.3866, 0.0482, 0.2882]], "relaxed_in": "r²SCAN", "starting_structure": "a guess, made by putting other elements into another crystal's structure, with its cell estimated from like compounds, by learned potentials and a fit to DFT's volumes"}, "values": {"sites": {"Fr1": {"Vzz_1e21_V_per_m2": -7.66, "asymmetry": 0.93}, "Fr2": {"Vzz_1e21_V_per_m2": -10.2, "asymmetry": 0.69}, "Bi": {"Vzz_1e21_V_per_m2": 2.76, "asymmetry": 0.43, "Vzz_axis": "at 57° to its shortest bond (to F)", "isotope": "209Bi", "quadrupole_coupling_size_MHz": 28.2, "highest_NQR_line_MHz": 4.63}, "F1": {"Vzz_1e21_V_per_m2": 3.97, "asymmetry": 0.13}, "F2": {"Vzz_1e21_V_per_m2": 4.21, "asymmetry": 0.14}, "F3": {"Vzz_1e21_V_per_m2": 4.22, "asymmetry": 0.03}}}, "ground_state": {"method": "r²SCAN", "program": "dft", "energy_above_hull_meV_per_atom": 0, "magnetic_order": "none"}, "notes_on_the_results": {"notes": ["By Löwdin's projections, Bi's p orbital along the axis of Vzz holds 0.42 electrons, and the two across it 0.44 each on average. These counts move charge from anions to cations, so they compare only between sites with like neighbours, and to about 0.03 electron. In our tests an imbalance of under 0.2 electron followed the gradient poorly.", "Where the asymmetry is near 1, Vzz's sign and axis say little."]}, "run_times": {"this_property": ["r²SCAN single point with electric field gradients (20 atoms, 72 k-points, 800 eV cutoff): 47 s on 16 vCPUs (Intel Xeon).", "r²SCAN single point (20 atoms, 72 k-points): 38 s on 16 vCPUs (Intel Xeon).", "Together these used 23 vCPU-minutes."]}}